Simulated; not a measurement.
{"formula": "Ba5SnGe2", "space_group": "I4/mcm", "property": "plasma frequency and Fermi velocity", "method": {"name": "r²SCAN", "program": "The DFT code and BoltzTraP2 26.3.1", "known_error": "In our tests on 28 metals, its plasma frequencies missed the measured ones by 13% in the median and were mostly too high, most of all in the magnets Fe and FeSn, at 1.7 and 2.6 times the measured."}, "notes": ["BoltzTraP2 interpolated the bands from 100 irreducible k-points. The sums over the Fermi surface are at 300 K, without spin–orbit coupling. The plasma frequency is Drude's, unscreened. All electrons are taken to have one mean free path λ, which isn't calculated. Correlations that make electrons heavier are left out."], "caution": "Some of these results are doubtful; see the notes after them.", "values": {"plasma_frequency_eV": 0.88, "rms_fermi_velocity_1e5_m_per_s": 2.21, "resistivity_times_mean_free_path_1e-16_ohm_m2": 164, "lowest_plasma_frequency_eV": 0.42, "highest_plasma_frequency_eV": 1.04, "resistivity_times_mean_free_path_along_best_axis_1e-16_ohm_m2": 122, "resistivity_times_mean_free_path_along_worst_axis_1e-16_ohm_m2": 499}, "structure": {"cell": {"a": 8.736, "c": 16.863}, "sites": [["Ba", "4c", 0, 0, 0], ["Ba", "16l", 0.1805, 0.6805, 0.1367], ["Sn", "4a", 0, 0, 0.25], ["Ge", "8h", 0.3932, 0.8932, 0]], "relaxed_in": "r²SCAN", "starting_structure": "a calculated one from the Alexandria database"}, "ground_state": {"method": "r²SCAN", "program": "dft", "energy_above_hull_meV_per_atom": 0, "magnetic_order": "none"}, "notes_on_the_results": {"notes": ["The plasma frequency is 1.04 eV in the ab plane and 0.42 along c, with a root mean square of 0.88. On their own k-mesh, these sums have 0.24 states per eV and atom at the Fermi level.", "The resistivity times λ is 122 × 10⁻¹⁶ Ω m² in the ab plane and 499 along c, with a harmonic mean of 164.", "In this method it has few carriers, whose number rests on a slight overlap of the bands, so these figures are only rough."]}, "run_times": {"this_property": ["r²SCAN single point with band energies, 5 runs (16 atoms, 75 k-points): from 14 s (bands at 20 k-points) to 58 s (bands at 320 k-points) on 16 vCPUs (AMD EPYC), summing to 2.9 min.", "BoltzTraP2, band interpolation and Boltzmann transport, 3 runs (16 atoms, 5 bands): from 2 s (46 irreducible k-points) to 3 s (20 irreducible k-points) on 4 vCPUs (AMD EPYC), summing to 7 s.", "Together these used 46 vCPU-minutes."]}}